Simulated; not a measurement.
{"formula": "SrLuCuSe3", "space_group": "Cmcm", "property": "surface energy and band edges", "of": {"face": "(0 0 1)", "termination": "half a plane of SrCuSe, with Se at 1.95 Å beneath it as cut"}, "method": {"name": "r²SCAN on a slab, with HSE06 for the band edges that are marked so", "program": "dft", "known_error": "In our tests on ten faces, ionisation energies were on average 0.4 eV off in HSE06 and 0.8 in r²SCAN, and up to 1.1 and 1.7 too low (MgO), and seven faces' affinities 0.3 and 0.4 eV off on average, and up to 0.9 and 1.2; the surface energy is untested."}, "notes": ["The band edges are the crystal's own, and leave out the face's states in the gap.", "The cut leaves half of one plane on each side, and a face that ends in a whole plane can have very different values.", "The cut breaks 11.0 Sr–Se (3.19 to 3.61 Å), 3.7 Cu–Se (2.44 Å) and 3.7 Lu–Se (2.81 Å) bonds per nm², for the two new faces together.", "The slab is bare and stoichiometric. A learned potential (PET-OMat) chose its cut and starting positions, from which r²SCAN relaxed it, with its middle held. A reconstruction may have been missed.", "The remaining notes are on the crystal's structure and ground state.", "r²SCAN puts Cu's and Ag's filled d levels too high, so such a compound's gap is typically 0.6 to 1.1 eV too narrow, and can close."], "values": {"surface_energy_J_per_m2": 0.61, "ionisation_energy_eV": 4.76, "electron_affinity_eV": 3.39, "ionisation_energy_hse06_eV": 5.24, "electron_affinity_hse06_eV": 3.3, "gap_at_face_eV": 0.96, "filled_surface_states_above_valence_top_eV": 0.41, "tensile_surface_stress_averaged_over_directions_N_per_m": 0.0, "outer_atoms_move_out_from_slab_middle_A": {"Cu": -0.33, "Sr": -0.65, "Se": 0.16}}, "structure": {"cell": {"a": 4.045, "b": 13.523, "c": 10.428}, "sites": [["Sr", "4c", 0, 0.2486, 0.25], ["Lu", "4a", 0, 0, 0], ["Cu", "4c", 0, 0.5288, 0.25], ["Se", "4c", 0, 0.923, 0.25], ["Se", "8f", 0, 0.3633, 0.563]], "relaxed_in": "r²SCAN", "starting_structure": "a calculated one from the Materials Project", "slab": {"atoms": 48, "thickness_A": 20.9, "surface_cell": {"a": 4.04, "b": 13.52, "gamma": 90.0}}}, "ground_state": {"method": "r²SCAN", "program": "dft", "energy_above_hull_meV_per_atom": 0, "magnetic_order": "none"}, "run_times": {"this_property": ["The learned potential PET-OMat, first guess at the structure, which DFT may not use (12 atoms): 10 s on 4 vCPUs (AMD EPYC).", "The learned potential PET-OMat, screening and relaxations of candidate slabs, 3 runs (at most 128 atoms): from 41 s (1 face) to 3.4 min (13 faces) on 16 vCPUs, summing to 5.0 min.", "r²SCAN relaxation in a fixed cell, 6 runs (cell with vacuum): from 21 s (24 atoms, 8 k-points, 6 steps) to 66 s (72 atoms, 4 k-points, 6 steps) on 16 vCPUs (AMD EPYC), summing to 3.7 min.", "r²SCAN single point, 6 runs (cell with vacuum): from 19 s (48 atoms, 4 k-points) to 54 s (60 atoms, 14 k-points) on 16 vCPUs (AMD EPYC), summing to 3.3 min.", "r²SCAN single point, 7 runs: from 23 s (12 atoms, 126 k-points) to 99 s (24 atoms, 10 k-points, cell with vacuum) on 4 vCPUs, summing to 5.8 min.", "r²SCAN single point with band energies, 3 runs (cell with vacuum): from 86 s (48 atoms, 10 k-points, bands at 21 k-points) to 1.9 min (60 atoms, 14 k-points, bands at 21 k-points) on 16 vCPUs (AMD EPYC), summing to 5.0 min.", "r²SCAN single point with band energies, 2 runs (12 atoms, bands at 1 k-point): 18 s (24 k-points) and 27 s (81 k-points) on 4 vCPUs (Intel Xeon).", "HSE06 single point with band energies (12 atoms, 81 k-points, bands at 1 k-point): 27 s on 16 vCPUs (AMD EPYC).", "HSE06 single point, 3 runs (cell with vacuum): from 34 s (24 atoms, 3 k-points) to 2.0 min (48 atoms, 4 k-points) on 16 vCPUs (AMD EPYC), summing to 3.9 min.", "Together these used 6.1 vCPU-hours.", "These runs were for 3 cuts of its faces together."]}}